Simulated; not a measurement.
{"formula": "CaB3O3(OH)5·4H2O", "space_group": "P2_1/c", "property": "relaxed structure and ground state", "method": {"name": "revPBE+D3", "program": "dft", "in_general": "The crystal is relaxed with density functional theory in a plane-wave PAW code, using revPBE+D3, with spin. That is revPBE, a GGA functional, with the D3(BJ) correction for dispersion forces. DFT starts from a learned potential's guess (PET-MAD or PET-OMat) where that lies near the starting structure, and from the starting structure too where the guess goes far. A few collinear magnetic orders are tried wherever a moment survives, and the relaxation keeps the starting symmetry unless such an order lowers it. All this is at 0 K, for perfectly ordered crystals, without zero-point energy, spin–orbit coupling or a Hubbard U."}, "structure": {"cell": {"a": 8.275, "b": 12.089, "c": 10.608, "beta": 114.13}, "sites": [["Ca", "4e", 0.1674, 0.1297, 0.0351], ["H", "4e", 0.0255, 0.7065, 0.7817], ["H", "4e", 0.1747, 0.7344, 0.0117], ["H", "4e", 0.227, -0.0297, 0.4505], ["H", "4e", 0.1755, 0.1225, 0.5833], ["H", "4e", 0.3062, 0.0923, 0.3269], ["H", "4e", 0.3235, 0.6069, 0.6374], ["H", "4e", 0.3361, 0.6106, 0.832], ["H", "4e", 0.365, 0.1643, 0.6009], ["H", "4e", 0.2905, 0.1151, 0.8268], ["H", "4e", 0.3568, 0.7381, 0.8151], ["H", "4e", 0.3624, 0.2192, 0.3337], ["H", "4e", 0.4211, 0.6207, 0.16], ["H", "4e", 0.511, 0.6093, 0.5654], ["B", "4e", 0.0206, 0.5372, 0.7562], ["B", "4e", 0.1734, 0.6097, 0.4236], ["B", "4e", 0.216, 0.5712, 0.2075], ["O", "4e", -0.0029, 0.6526, 0.7066], ["O", "4e", 0.0248, 0.5311, 0.3682], ["O", "4e", 0.0984, 0.0152, 0.6713], ["O", "4e", 0.093, 0.7134, 0.4464], ["O", "4e", 0.2072, 0.5155, 0.854], ["O", "4e", 0.2362, 0.1791, 0.5524], ["O", "4e", 0.2594, 0.6307, 0.3266], ["O", "4e", 0.295, 0.5953, 0.1168], ["O", "4e", 0.3101, 0.5635, 0.5547], ["O", "4e", 0.3618, 0.1484, 0.2864], ["O", "4e", 0.3736, 0.1474, 0.9133], ["O", "4e", 0.408, 0.6661, 0.8068]], "relaxed_in": "revPBE+D3", "starting_structure": "one from the Crystallography Open Database (Clark, Acta Crystallographica, 1959, doi:10.1107/S0365110X59000457), to which we added H by geometry", "before_relaxation": {"space_group": "P2_1/c", "cell": {"a": 8.405, "b": 12.06, "c": 10.63, "beta": 114}, "sites": [["Ca", "4e", 0.16, 0.129, 0.022], ["H", "4e", 0.0565, 0.7186, 0.7778], ["H", "4e", 0.154, 0.7328, 0.0218], ["H", "4e", 0.2016, 0.0012, 0.4505], ["H", "4e", 0.2063, 0.1214, 0.6147], ["H", "4e", 0.2621, 0.113, 0.2819], ["H", "4e", 0.3215, 0.5918, 0.6401], ["H", "4e", 0.3351, 0.6268, 0.8426], ["H", "4e", 0.3404, 0.1774, 0.5594], ["H", "4e", 0.3449, 0.0835, 0.882], ["H", "4e", 0.3817, 0.7485, 0.8033], ["H", "4e", 0.3879, 0.2204, 0.3163], ["H", "4e", 0.4121, 0.5927, 0.134], ["H", "4e", 0.4874, 0.6446, 0.5036], ["B", "4e", 0.024, 0.533, 0.768], ["B", "4e", 0.165, 0.608, 0.427], ["B", "4e", 0.211, 0.578, 0.206], ["O", "4e", 0.01, 0.652, 0.72], ["O", "4e", 0.018, 0.532, 0.361], ["O", "4e", 0.081, 0.01, 0.664], ["O", "4e", 0.088, 0.708, 0.457], ["O", "4e", 0.213, 0.514, 0.863], ["O", "4e", 0.216, 0.166, 0.54], ["O", "4e", 0.248, 0.631, 0.326], ["O", "4e", 0.29, 0.601, 0.123], ["O", "4e", 0.296, 0.56, 0.548], ["O", "4e", 0.356, 0.15, 0.264], ["O", "4e", 0.385, 0.149, 0.943], ["O", "4e", 0.414, 0.669, 0.812]]}}, "values": {"volume_Å3_per_atom": 8.35, "density_g_per_cm3": 1.9, "formation_energy_eV_per_atom": -1.515, "band_gap_eV": 5.52, "least_direct_gap_eV": 5.52, "magnetic_order": "none"}, "notes_on_the_results": {"notes": ["Relaxed CaB₃O₃(OH)₅·4H₂O: space group P2_1/c, 116 atoms in the primitive cell, 8.35 Å³ per atom, 1.90 g/cm³", "Neighbours: Ca has 8 O at 2.37 to 2.59 Å. H1, H3, H4, H6, H10 and H11 have 1 O at 0.98 to 0.99 Å, and face 1 O at 1.79 to 1.87 Å (O–H···O 162 to 179°). H2 and H9 have 1 O at 0.98 Å, and face 1 O at 2.04 to 2.14 Å (O–H···O 165 to 166°). H5, H7, H8, H12 and H13 have 1 O at 0.99 to 1.01 Å, and face 1 O at 1.63 to 1.73 Å (O–H···O 165 to 173°). B1 and B2 have 4 O at 1.47 to 1.50 Å. B3 has 3 O (2 at 1.37 and 1 at 1.40 Å). O1, O4 and O9 have 1 H at 0.98 to 0.99 Å, 1 B at 1.47 to 1.50 Å and 1 Ca at 2.38 to 2.59 Å. O2 has 2 B at 1.47 Å (126° apart) and 2 Ca at 2.52 and 2.57 Å. O3 and O7 have 2 B at 1.37 to 1.50 Å (122° apart). O5 and O8 have 1 H at 0.98 to 1.00 Å and 1 B at 1.40 to 1.49 Å. O6, O10 and O11 have 2 H at 0.98 to 1.01 Å (106 to 107° apart) and 1 Ca at 2.37 to 2.54 Å. O12 has 2 H at 0.99 and 1.00 Å (104° apart).", "The strongest bonds, judged by their lengths, form separate Ca₂H₂₂B₆O₂₂ and H₂O groups, and the shortest contact between those is H–O at 1.65 Å. Between atoms other than H it is O–O at 2.65 Å.", "DFT ends in this structure both from the starting structure and from a learned potential's guess.", "Formation energy: −1.515 eV per atom, from fcc Ca (space group Fm-3m), H₂ molecules, α-rhombohedral B (space group R-3m) and O₂ molecules.", "Magnetism: no moments survive from a start with parallel spins.", "Band gap (revPBE+D3): 5.52 eV, direct, at Γ. The valence bands are as high at the zone-boundary point k = (0.5, 0, 0), to within 0.01 eV. Here k is in the reciprocal axes of the conventional cell."]}, "run_times": {"this_calculation": ["The learned potential PET-MAD, first guess at the structure, which DFT may not use (116 atoms): 77 s on 4 vCPUs (AMD EPYC).", "revPBE+D3 single point, 2 runs (116 atoms, 12 k-points, spin-polarised): 63 to 78 s each on 16 vCPUs (Intel Xeon).", "revPBE+D3 relaxation, 3 runs (116 atoms): from 19 s (6 k-points, 9 steps) to 47 s (12 k-points, 10 steps) on 16 vCPUs (AMD EPYC), summing to 90 s.", "revPBE+D3 single point with band energies, 2 runs (116 atoms, 12 k-points): 48 s (bands at 55 k-points) and 95 s (bands at 20 k-points) on 16 vCPUs.", "s-dftd3, D3 dispersion energies at several volumes (116 atoms): 1 s on 4 vCPUs (AMD EPYC).", "Together these used 1.7 vCPU-hours."]}}